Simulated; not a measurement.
{"material": "amorphous Ga₁O₁.₀₉N₀.₂₇ on InP", "family": "amorphous insulators on silicon, germanium and other cubic channels", "design": {"channel": "InP", "host": "Ga", "guest": null, "share": 0.2, "nitrogen": 0.2}, "what": "one periodic stack of amorphous Ga₁O₁.₀₉N₀.₂₇ and InP(001), with two interfaces", "formula": "Ga75In48N23O90P40", "method": "A stack is periodic, with two abrupt interfaces on InP(001), and has no native oxide, interlayer, hydrogen or fixed charge. Both of the channel's faces end in In. The insulator has just enough extra anions to take the electrons of the faces' cut bonds. The insulator was melted and quenched between the faces by the learned potential PET-MAD, with every mass set to 25 u, under restraints that keep the channel whole, its back bonds free of anions, the anions apart and the film unpolarised. Then r²SCAN relaxed it for up to about eight steps at one k-point, with the channel's inner planes held, and lined up the two sides by the potentials at their atoms. The insulator's edges are medians over 6 cells of the glass alone, which PET-MAD quenched and r²SCAN relaxed. They are from PBE0 with 1/ε∞ of exact exchange, in one snapshot of PET-MAD's zero-point and 300 K vibrations. The channel's edges are HSE06's at r²SCAN's lattice, with the valence edge raised as spin–orbit coupling raises r²SCAN's. The code is our DFT code, but for the channel's lattice and spin–orbit shift and the glass's ε∞, which are VASP's.", "check_against_measurements": {"summary": "This method failed its check, against internal photoemission from one group on 12 channels and photoemission from seven groups on silicon. Between channels, a change in the insulator's conduction edge over the channel's valence edge was 0.68 eV off (root mean square), where 0.5 was allowed and predicting no change gives 0.70. A change of insulator was 0.69 eV off for electrons, against 0.64, and 0.87 for holes, against 0.92. Without silica, both were about twice as far off as predicting no change. Against internal photoemission, the conduction edges of insulators other than silica lay 0.5 eV too low on silicon, on average, and 0.5 eV too high on germanium. Barriers for holes were 0.7 eV too high on average, and Al₂O₃'s and HfO₂'s on silicon 0.9 to 2.3 eV too high. Nine of the alloy channels weren't compared, SiGe among them. The channel's gap, which the barrier for electrons subtracts, is unchecked, as are the density, the permittivity and the bonds.", "properties": {}}, "caveats": ["The potential feels no long-range field, and it sets where the ions near the interface end up, and so the interface's dipole. Melting eight pairs again in r²SCAN moved their mean barriers by up to 0.7 eV, and the standard errors leave that out.", "A stack has a gap if r²SCAN gives it over 0.3 eV at its one k-point. The others are averaged in, and the mean is unsound if they are the majority.", "By our own rule, a cell is partly crystallised if its cations' strongest Bragg peak is over half a perfect crystal's. Glassy ones have 0.15 to 0.4 of it, and some lie between.", "The hybrid's gaps of these glasses can miss those of real films by about 2 eV either way. Silica's is 9.9 eV against a measured 8.9 (Afanas'ev and Stesmans, 2000)."], "this_stack": {"electron_barrier_ev": 0.377, "hole_barrier_ev": 1.931, "r2scan_gap_at_one_k_point_ev": 1.31}, "mean_of_all_stacks": {"electron_barrier_ev": 0.614, "hole_barrier_ev": 1.69, "percent_with_a_gap": 100.0}, "partly_crystallised": false, "strongest_bragg_peak_of_the_cations": 0.137, "mean_atom_of_the_channel_faces": {"bonds_to_insulator_anions": 2.438, "bonds_to_insulator_cations": 0.188, "bonds_along_the_face": 0.0, "share_with_under_four_bonds": 0.0}, "largest_force_left_ev_angstrom": 0.045, "quench_ps": 15.0, "structure_from_learned_potential": {"lattice_angstrom": [[11.81, 0.0, 0.0], [0.0, 11.81, 0.0], [0.0, 0.0, 33.794]], "sites_fractional": [["In", 0.9913, 0.9947, 0.4339], ["In", 0.2723, 0.2513, 0.4483], ["In", 0.0168, 0.5095, 0.4257], ["In", 0.2527, 0.744, 0.4355], ["In", 0.4635, 0.975, 0.4429], ["In", 0.7676, 0.307, 0.4386], ["In", 0.5077, 0.4877, 0.4443], ["In", 0.783, 0.7622, 0.434], ["P", 0.1473, 0.3677, 0.3942], ["P", 0.3738, 0.1205, 0.3959], ["P", 0.133, 0.8785, 0.3929], ["P", 0.3848, 0.6161, 0.396], ["P", 0.6235, 0.3804, 0.3897], ["P", 0.8733, 0.1386, 0.3974], ["P", 0.6277, 0.8788, 0.3994], ["P", 0.8795, 0.6283, 0.3868], ["In", 0.0066, 0.2516, 0.3514], ["In", 0.253, 0.0039, 0.349], ["In", 0.0075, 0.7577, 0.3479], ["In", 0.2567, 0.5021, 0.3499], ["In", 0.4987, 0.2465, 0.3504], ["In", 0.7507, 0.0054, 0.3522], ["In", 0.5051, 0.7502, 0.3523], ["In", 0.7492, 0.5011, 0.3472], ["P", 0.125, 0.125, 0.3058], ["P", 0.375, 0.375, 0.3058], ["P", 0.125, 0.625, 0.3058], ["P", 0.375, 0.875, 0.3058], ["P", 0.625, 0.125, 0.3058], ["P", 0.875, 0.375, 0.3058], ["P", 0.625, 0.625, 0.3058], ["P", 0.875, 0.875, 0.3058], ["In", 0.0, 0.0, 0.2621], ["In", 0.25, 0.25, 0.2621], ["In", 0.0, 0.5, 0.2621], ["In", 0.25, 0.75, 0.2621], ["In", 0.5, 0.0, 0.2621], ["In", 0.75, 0.25, 0.2621], ["In", 0.5, 0.5, 0.2621], ["In", 0.75, 0.75, 0.2621], ["P", 0.125, 0.375, 0.2184], ["P", 0.375, 0.125, 0.2184], ["P", 0.125, 0.875, 0.2184], ["P", 0.375, 0.625, 0.2184], ["P", 0.625, 0.375, 0.2184], ["P", 0.875, 0.125, 0.2184], ["P", 0.625, 0.875, 0.2184], ["P", 0.875, 0.625, 0.2184], ["In", 0.0, 0.25, 0.1747], ["In", 0.25, 0.0, 0.1747], ["In", 0.0, 0.75, 0.1747], ["In", 0.25, 0.5, 0.1747], ["In", 0.5, 0.25, 0.1747], ["In", 0.75, 0.0, 0.1747], ["In", 0.5, 0.75, 0.1747], ["In", 0.75, 0.5, 0.1747], ["P", 0.125, 0.125, 0.1311], ["P", 0.375, 0.375, 0.1311], ["P", 0.125, 0.625, 0.1311], ["P", 0.375, 0.875, 0.1311], ["P", 0.625, 0.125, 0.1311], ["P", 0.875, 0.375, 0.1311], ["P", 0.625, 0.625, 0.1311], ["P", 0.875, 0.875, 0.1311], ["In", 0.0022, 0.0034, 0.0857], ["In", 0.2495, 0.2483, 0.0818], ["In", 0.0096, 0.4896, 0.0884], ["In", 0.2495, 0.7503, 0.0875], ["In", 0.4934, 0.0071, 0.0851], ["In", 0.7538, 0.2447, 0.0865], ["In", 0.4921, 0.5039, 0.0873], ["In", 0.7459, 0.7544, 0.09], ["P", 0.1173, 0.3746, 0.037], ["P", 0.3715, 0.1181, 0.0343], ["P", 0.1292, 0.8769, 0.0422], ["P", 0.36, 0.6204, 0.0419], ["P", 0.6189, 0.3698, 0.0462], ["P", 0.8848, 0.1336, 0.0376], ["P", 0.6238, 0.8758, 0.0457], ["P", 0.8757, 0.6216, 0.0546], ["In", 0.9858, 0.2711, 0.9836], ["In", 0.2784, 0.946, 0.9886], ["In", 0.9946, 0.7389, 0.0089], ["In", 0.2115, 0.5208, 0.9887], ["In", 0.4844, 0.279, 0.9973], ["In", 0.7724, 0.9793, 0.0052], ["In", 0.5107, 0.7333, 0.0052], ["In", 0.7533, 0.5006, 0.0124], ["Ga", 0.8403, 0.9882, 0.5783], ["N", 0.386, 0.8303, 0.4723], ["O", 0.1804, 0.9903, 0.9372], ["O", 0.7364, 0.1596, 0.8693], ["Ga", 0.1556, 0.4642, 0.566], ["Ga", 0.2513, 0.0611, 0.8975], ["Ga", 0.6048, 0.3662, 0.8985], ["O", 0.7535, 0.2681, 0.5897], ["O", 0.8695, 0.4164, 0.9751], ["Ga", 0.6538, 0.7987, 0.851], ["O", 0.2417, 0.6724, 0.7074], ["Ga", 0.5147, 0.5097, 0.629], ["O", 0.1576, 0.8014, 0.5005], ["O", 0.8305, 0.424, 0.7295], ["Ga", 0.2965, 0.8439, 0.5206], ["Ga", 0.2883, 0.6835, 0.6548], ["O", 0.8176, 0.5991, 0.9159], ["O", 0.6221, 0.1419, 0.6385], ["N", 0.4705, 0.347, 0.6408], ["O", 0.1725, 0.7837, 0.8776], ["Ga", 0.3183, 0.4098, 0.6378], ["O", 0.2043, 0.7891, 0.9602], ["Ga", 0.7611, 0.7648, 0.5314], ["O", 0.6606, 0.4515, 0.6228], ["Ga", 0.6658, 0.1318, 0.6909], ["O", 0.9566, 0.2821, 0.8534], ["O", 0.4568, 0.6463, 0.7569], ["Ga", 0.7148, 0.0208, 0.892], ["Ga", 0.4763, 0.5005, 0.7708], ["Ga", 0.1673, 0.2323, 0.6831], ["O", 0.5164, 0.9748, 0.5707], ["O", 0.4325, 0.3274, 0.4666], ["Ga", 0.1024, 0.8543, 0.9227], ["Ga", 0.7987, 0.7895, 0.6328], ["O", 0.294, 0.9602, 0.5569], ["Ga", 0.6005, 0.4642, 0.5324], ["O", 0.871, 0.8788, 0.5395], ["Ga", 0.9125, 0.2411, 0.8043], ["O", 0.1076, 0.5616, 0.6092], ["O", 0.9773, 0.3288, 0.6139], ["O", 0.0272, 0.4411, 0.9065], ["Ga", 0.246, 0.2032, 0.5904], ["O", 0.6973, 0.9387, 0.7674], ["O", 0.8106, 0.0918, 0.7089], ["Ga", 0.1235, 0.1233, 0.5108], ["Ga", 0.4785, 0.992, 0.8456], ["Ga", 0.3671, 0.3347, 0.8444], ["N", 0.2221, 0.4606, 0.7612], ["Ga", 0.5027, 0.162, 0.9068], ["O", 0.5575, 0.0376, 0.7142], ["O", 0.1436, 0.1349, 0.8661], ["N", 0.3197, 0.9953, 0.8498], ["Ga", 0.8365, 0.589, 0.8614], ["O", 0.0016, 0.3443, 0.7762], ["Ga", 0.8011, 0.0605, 0.7645], ["O", 0.7304, 0.0626, 0.5466], ["N", 0.2583, 0.7279, 0.803], ["O", 0.5345, 0.8609, 0.8211], ["O", 0.0428, 0.6066, 0.9711], ["Ga", 0.6074, 0.9865, 0.5258], ["O", 0.5202, 0.5935, 0.4954], ["O", 0.9469, 0.7787, 0.6175], ["Ga", 0.1494, 0.5456, 0.7229], ["Ga", 0.6324, 0.2031, 0.8268], ["N", 0.3574, 0.5675, 0.6266], ["O", 0.3972, 0.4764, 0.8193], ["Ga", 0.2925, 0.3188, 0.7524], ["N", 0.368, 0.3904, 0.9693], ["O", 0.8968, 0.5336, 0.6076], ["N", 0.2447, 0.3495, 0.8809], ["O", 0.9217, 0.8466, 0.4585], ["Ga", 0.9871, 0.3382, 0.4994], ["O", 0.1379, 0.2554, 0.9466], ["Ga", 0.5372, 0.2336, 0.492], ["O", 0.6308, 0.837, 0.5096], ["Ga", 0.3066, 0.7177, 0.927], ["Ga", 0.5143, 0.868, 0.9227], ["N", 0.5174, 0.2731, 0.861], ["O", 0.9392, 0.0925, 0.7902], ["O", 0.5476, 0.5304, 0.6879], ["O", 0.8502, 0.8235, 0.9872], ["O", 0.5557, 0.5094, 0.9113], ["O", 0.6428, 0.2813, 0.7082], ["O", 0.857, 0.5036, 0.815], ["Ga", 0.3373, 0.7468, 0.753], ["O", 0.1639, 0.1588, 0.6354], ["O", 0.3535, 0.1571, 0.9236], ["O", 0.7491, 0.3944, 0.8842], ["O", 0.6514, 0.6197, 0.9833], ["O", 0.8323, 0.8626, 0.6823], ["O", 0.753, 0.9869, 0.9429], ["Ga", 0.7139, 0.343, 0.7525], ["Ga", 0.0334, 0.9682, 0.7747], ["O", 0.9381, 0.7002, 0.8463], ["O", 0.233, 0.3591, 0.5955], ["O", 0.2876, 0.8185, 0.6326], ["Ga", 0.2349, 0.112, 0.821], ["O", 0.1139, 0.1704, 0.562], ["Ga", 0.6458, 0.647, 0.6979], ["O", 0.7821, 0.6715, 0.4876], ["N", 0.4016, 0.7556, 0.5536], ["O", 0.0207, 0.599, 0.7601], ["N", 0.7689, 0.6622, 0.7388], ["O", 0.0375, 0.0045, 0.4947], ["O", 0.5039, 0.5228, 0.5711], ["Ga", 0.0738, 0.2634, 0.894], ["N", 0.8971, 0.4233, 0.4634], ["O", 0.581, 0.2993, 0.5421], ["Ga", 0.8714, 0.3792, 0.5726], ["O", 0.0035, 0.6898, 0.5351], ["Ga", 0.4907, 0.9018, 0.6938], ["O", 0.6063, 0.7991, 0.708], ["O", 0.3956, 0.8016, 0.8908], ["Ga", 0.2459, 0.0154, 0.7314], ["Ga", 0.9723, 0.3556, 0.721], ["O", 0.4429, 0.368, 0.7414], ["Ga", 0.38, 0.0766, 0.5336], ["O", 0.0183, 0.2315, 0.6964], ["Ga", 0.9229, 0.8571, 0.8562], ["Ga", 0.0162, 0.4882, 0.801], ["Ga", 0.8142, 0.8375, 0.9342], ["N", 0.7593, 0.485, 0.5477], ["O", 0.0198, 0.4344, 0.5414], ["Ga", 0.6095, 0.2957, 0.6103], ["Ga", 0.7369, 0.2193, 0.5363], ["Ga", 0.8375, 0.2719, 0.8901], ["N", 0.2466, 0.5527, 0.5345], ["N", 0.9521, 0.8676, 0.9097], ["O", 0.1807, 0.026, 0.7811], ["Ga", 0.2607, 0.5556, 0.8048], ["N", 0.1251, 0.5528, 0.8366], ["O", 0.0361, 0.8704, 0.818], ["Ga", 0.7372, 0.5827, 0.7873], ["N", 0.6545, 0.7813, 0.9101], ["N", 0.0158, 0.498, 0.693], ["N", 0.7506, 0.2219, 0.7876], ["O", 0.2647, 0.1763, 0.7222], ["Ga", 0.1373, 0.6393, 0.5097], ["Ga", 0.7962, 0.5153, 0.4946], ["O", 0.6585, 0.4395, 0.4772], ["O", 0.1277, 0.6188, 0.4556], ["Ga", 0.9992, 0.8477, 0.508], ["O", 0.9351, 0.2171, 0.9263], ["Ga", 0.2821, 0.302, 0.9335], ["O", 0.8905, 0.2576, 0.5322], ["O", 0.5784, 0.2586, 0.941], ["O", 0.6923, 0.2068, 0.4817], ["N", 0.3789, 0.9043, 0.7362], ["O", 0.9329, 0.0571, 0.6129], ["Ga", 0.4159, 0.5162, 0.9387], ["Ga", 0.7428, 0.5669, 0.5994], ["Ga", 0.9325, 0.9763, 0.6973], ["O", 0.231, 0.3762, 0.681], ["Ga", 0.941, 0.5196, 0.9424], ["O", 0.4473, 0.6676, 0.9516], ["Ga", 0.9005, 0.5773, 0.7238], ["O", 0.8984, 0.9172, 0.7498], ["Ga", 0.6531, 0.6283, 0.9293], ["Ga", 0.2996, 0.83, 0.8464], ["O", 0.7347, 0.7133, 0.5803], ["Ga", 0.3654, 0.6031, 0.5672], ["O", 0.7288, 0.6577, 0.6514], ["Ga", 0.5992, 0.0023, 0.6155], ["O", 0.6335, 0.4665, 0.7758], ["O", 0.308, 0.2415, 0.8027], ["Ga", 0.0103, 0.4669, 0.6391], ["O", 0.3842, 0.1771, 0.5737], ["Ga", 0.021, 0.1782, 0.6085], ["Ga", 0.4947, 0.7429, 0.5058], ["O", 0.445, 0.8873, 0.9712], ["Ga", 0.1678, 0.4931, 0.8871], ["O", 0.5367, 0.0864, 0.8054], ["N", 0.503, 0.0733, 0.4959], ["Ga", 0.3912, 0.8707, 0.5954], ["N", 0.5515, 0.0118, 0.895], ["O", 0.0849, 0.982, 0.7165], ["O", 0.7036, 0.6565, 0.8349], ["O", 0.7707, 0.913, 0.8537], ["Ga", 0.9902, 0.6602, 0.5892], ["Ga", 0.5188, 0.3699, 0.6933], ["O", 0.7332, 0.9237, 0.6119], ["Ga", 0.5425, 0.9701, 0.767], ["O", 0.4894, 0.9152, 0.6405], ["Ga", 0.0971, 0.7175, 0.8309], ["Ga", 0.7621, 0.83, 0.7317], ["N", 0.2623, 0.5645, 0.9254], ["O", 0.2721, 0.1195, 0.4939], ["O", 0.0989, 0.2495, 0.4783]]}, "structure_after_r2scan": {"lattice_angstrom": [[11.81, 0.0, 0.0], [0.0, 11.81, 0.0], [0.0, 0.0, 33.794]], "sites_fractional": [["In", 0.9888, 0.9955, 0.4344], ["In", 0.2682, 0.2523, 0.4483], ["In", 0.0135, 0.5111, 0.4266], ["In", 0.2495, 0.7455, 0.436], ["In", 0.461, 0.9759, 0.4436], ["In", 0.7648, 0.3082, 0.4389], ["In", 0.5037, 0.4895, 0.4449], ["In", 0.7809, 0.7626, 0.4346], ["P", 0.1446, 0.3692, 0.395], ["P", 0.3713, 0.1213, 0.3964], ["P", 0.1305, 0.8804, 0.3934], ["P", 0.3819, 0.6175, 0.3964], ["P", 0.6203, 0.3821, 0.3901], ["P", 0.8713, 0.14, 0.398], ["P", 0.6256, 0.8798, 0.4002], ["P", 0.8772, 0.629, 0.3872], ["In", 0.0057, 0.2513, 0.3516], ["In", 0.2526, 0.0036, 0.3491], ["In", 0.007, 0.7574, 0.3481], ["In", 0.2557, 0.5017, 0.35], ["In", 0.498, 0.2456, 0.3507], ["In", 0.75, 0.0051, 0.3525], ["In", 0.5042, 0.7501, 0.3526], ["In", 0.7481, 0.4999, 0.3473], ["P", 0.125, 0.125, 0.3058], ["P", 0.375, 0.375, 0.3058], ["P", 0.125, 0.625, 0.3058], ["P", 0.375, 0.875, 0.3058], ["P", 0.625, 0.125, 0.3058], ["P", 0.875, 0.375, 0.3058], ["P", 0.625, 0.625, 0.3058], ["P", 0.875, 0.875, 0.3058], ["In", 0.0, 0.0, 0.2621], ["In", 0.25, 0.25, 0.2621], ["In", 0.0, 0.5, 0.2621], ["In", 0.25, 0.75, 0.2621], ["In", 0.5, 0.0, 0.2621], ["In", 0.75, 0.25, 0.2621], ["In", 0.5, 0.5, 0.2621], ["In", 0.75, 0.75, 0.2621], ["P", 0.125, 0.375, 0.2184], ["P", 0.375, 0.125, 0.2184], ["P", 0.125, 0.875, 0.2184], ["P", 0.375, 0.625, 0.2184], ["P", 0.625, 0.375, 0.2184], ["P", 0.875, 0.125, 0.2184], ["P", 0.625, 0.875, 0.2184], ["P", 0.875, 0.625, 0.2184], ["In", 0.0, 0.25, 0.1747], ["In", 0.25, 0.0, 0.1747], ["In", 0.0, 0.75, 0.1747], ["In", 0.25, 0.5, 0.1747], ["In", 0.5, 0.25, 0.1747], ["In", 0.75, 0.0, 0.1747], ["In", 0.5, 0.75, 0.1747], ["In", 0.75, 0.5, 0.1747], ["P", 0.125, 0.125, 0.1311], ["P", 0.375, 0.375, 0.1311], ["P", 0.125, 0.625, 0.1311], ["P", 0.375, 0.875, 0.1311], ["P", 0.625, 0.125, 0.1311], ["P", 0.875, 0.375, 0.1311], ["P", 0.625, 0.625, 0.1311], ["P", 0.875, 0.875, 0.1311], ["In", 0.0007, 0.0042, 0.0859], ["In", 0.2484, 0.2488, 0.0819], ["In", 0.0083, 0.4908, 0.0885], ["In", 0.2478, 0.7515, 0.0876], ["In", 0.4921, 0.0081, 0.0854], ["In", 0.753, 0.2455, 0.0867], ["In", 0.491, 0.5045, 0.0872], ["In", 0.7445, 0.7559, 0.0899], ["P", 0.1151, 0.3746, 0.0371], ["P", 0.3694, 0.1182, 0.034], ["P", 0.1261, 0.8774, 0.0422], ["P", 0.356, 0.6194, 0.0418], ["P", 0.6172, 0.3702, 0.046], ["P", 0.8833, 0.1341, 0.0376], ["P", 0.6205, 0.8757, 0.0453], ["P", 0.8741, 0.6227, 0.0544], ["In", 0.9823, 0.271, 0.9843], ["In", 0.2727, 0.9474, 0.9891], ["In", 0.9926, 0.7389, 0.0083], ["In", 0.2099, 0.5193, 0.9893], ["In", 0.4801, 0.2804, 0.9979], ["In", 0.7694, 0.9799, 0.0056], ["In", 0.5061, 0.7336, 0.0051], ["In", 0.7508, 0.5022, 0.0124], ["Ga", 0.8339, 0.9918, 0.5792], ["N", 0.3809, 0.8323, 0.473], ["O", 0.1744, 0.9908, 0.9374], ["O", 0.7298, 0.1589, 0.8697], ["Ga", 0.1491, 0.469, 0.5666], ["Ga", 0.2447, 0.0624, 0.898], ["Ga", 0.5996, 0.3661, 0.8994], ["O", 0.7471, 0.27, 0.5905], ["O", 0.8665, 0.416, 0.9755], ["Ga", 0.6474, 0.8004, 0.8515], ["O", 0.2326, 0.6716, 0.7073], ["Ga", 0.509, 0.5128, 0.6296], ["O", 0.1516, 0.8055, 0.5019], ["O", 0.8212, 0.426, 0.7301], ["Ga", 0.2915, 0.8472, 0.5211], ["Ga", 0.2787, 0.6856, 0.6546], ["O", 0.8133, 0.5988, 0.916], ["O", 0.6129, 0.1447, 0.6394], ["N", 0.4633, 0.3511, 0.6412], ["O", 0.1647, 0.7853, 0.8774], ["Ga", 0.3112, 0.414, 0.6377], ["O", 0.1981, 0.7895, 0.9602], ["Ga", 0.7568, 0.7682, 0.5316], ["O", 0.6544, 0.4532, 0.6236], ["Ga", 0.6572, 0.1343, 0.6917], ["O", 0.9495, 0.2818, 0.8541], ["O", 0.445, 0.6484, 0.7569], ["Ga", 0.7077, 0.0204, 0.8925], ["Ga", 0.4685, 0.5038, 0.771], ["Ga", 0.1594, 0.2389, 0.6835], ["O", 0.5108, 0.9773, 0.5714], ["O", 0.4283, 0.3288, 0.4669], ["Ga", 0.0966, 0.8554, 0.9228], ["Ga", 0.7909, 0.7915, 0.6329], ["O", 0.2891, 0.9632, 0.5575], ["Ga", 0.5952, 0.4663, 0.5327], ["O", 0.8659, 0.8826, 0.5406], ["Ga", 0.9044, 0.2434, 0.805], ["O", 0.1013, 0.5649, 0.6105], ["O", 0.9705, 0.3304, 0.6148], ["O", 0.0244, 0.4392, 0.907], ["Ga", 0.2406, 0.2062, 0.5907], ["O", 0.6915, 0.9401, 0.7683], ["O", 0.8022, 0.0938, 0.7095], ["Ga", 0.1181, 0.1268, 0.5112], ["Ga", 0.4713, 0.9931, 0.8462], ["Ga", 0.3628, 0.3366, 0.8451], ["N", 0.2107, 0.4591, 0.7621], ["Ga", 0.4967, 0.1621, 0.9073], ["O", 0.5496, 0.0393, 0.7155], ["O", 0.1378, 0.1377, 0.8668], ["N", 0.3125, 0.9966, 0.8502], ["Ga", 0.8308, 0.5922, 0.8615], ["O", 0.9927, 0.346, 0.7765], ["Ga", 0.794, 0.0627, 0.7651], ["O", 0.7238, 0.0657, 0.5477], ["N", 0.2494, 0.7292, 0.8032], ["O", 0.5279, 0.863, 0.8213], ["O", 0.0391, 0.6048, 0.9711], ["Ga", 0.6017, 0.9888, 0.5266], ["O", 0.5139, 0.5959, 0.4962], ["O", 0.9404, 0.7802, 0.6192], ["Ga", 0.1428, 0.5426, 0.7222], ["Ga", 0.6261, 0.2041, 0.8275], ["N", 0.3518, 0.571, 0.6269], ["O", 0.3891, 0.4781, 0.8192], ["Ga", 0.2856, 0.3191, 0.7538], ["N", 0.3636, 0.3911, 0.9695], ["O", 0.8897, 0.5365, 0.6088], ["N", 0.2412, 0.3509, 0.8815], ["O", 0.918, 0.8484, 0.4593], ["Ga", 0.9815, 0.3406, 0.5002], ["O", 0.1338, 0.255, 0.9471], ["Ga", 0.5323, 0.2355, 0.4925], ["O", 0.6253, 0.8395, 0.5106], ["Ga", 0.3008, 0.7177, 0.9275], ["Ga", 0.5073, 0.8681, 0.9228], ["N", 0.5116, 0.2738, 0.8619], ["O", 0.9316, 0.095, 0.7909], ["O", 0.5409, 0.5322, 0.6889], ["O", 0.8468, 0.8244, 0.9874], ["O", 0.5512, 0.5094, 0.9117], ["O", 0.6331, 0.2827, 0.7095], ["O", 0.8506, 0.5064, 0.8153], ["Ga", 0.3259, 0.7492, 0.7527], ["O", 0.1586, 0.164, 0.6361], ["O", 0.348, 0.1568, 0.924], ["O", 0.744, 0.3927, 0.8855], ["O", 0.6479, 0.6211, 0.9833], ["O", 0.8238, 0.8646, 0.6828], ["O", 0.7462, 0.9876, 0.9434], ["Ga", 0.7052, 0.3451, 0.7533], ["Ga", 0.0257, 0.9718, 0.775], ["O", 0.9315, 0.7037, 0.8469], ["O", 0.2285, 0.3625, 0.595], ["O", 0.2825, 0.8215, 0.6334], ["Ga", 0.2285, 0.1138, 0.8216], ["O", 0.1083, 0.1722, 0.5627], ["Ga", 0.6379, 0.6499, 0.6985], ["O", 0.7769, 0.6733, 0.4884], ["N", 0.3965, 0.7588, 0.5542], ["O", 0.0137, 0.6006, 0.7607], ["N", 0.7615, 0.6642, 0.7392], ["O", 0.0328, 0.0078, 0.4953], ["O", 0.5, 0.5264, 0.5718], ["Ga", 0.0666, 0.2639, 0.8951], ["N", 0.8924, 0.4257, 0.4642], ["O", 0.5747, 0.3018, 0.5429], ["Ga", 0.865, 0.3809, 0.5733], ["O", 0.9969, 0.6925, 0.5362], ["Ga", 0.4816, 0.9041, 0.6945], ["O", 0.597, 0.8015, 0.7094], ["O", 0.388, 0.802, 0.8909], ["Ga", 0.2362, 0.0188, 0.7313], ["Ga", 0.9624, 0.3569, 0.7215], ["O", 0.4335, 0.3717, 0.7417], ["Ga", 0.3748, 0.0798, 0.5343], ["O", 0.0112, 0.2327, 0.6975], ["Ga", 0.9167, 0.8603, 0.8563], ["Ga", 0.0106, 0.4895, 0.8011], ["Ga", 0.8089, 0.8393, 0.9347], ["N", 0.7537, 0.4861, 0.5486], ["O", 0.0137, 0.4361, 0.5425], ["Ga", 0.6023, 0.2988, 0.6103], ["Ga", 0.7311, 0.2217, 0.5369], ["Ga", 0.8314, 0.2695, 0.8908], ["N", 0.2401, 0.5585, 0.5357], ["N", 0.9461, 0.8705, 0.9099], ["O", 0.1725, 0.0312, 0.7812], ["Ga", 0.2528, 0.5571, 0.8048], ["N", 0.118, 0.5545, 0.8371], ["O", 0.0293, 0.8734, 0.8179], ["Ga", 0.7307, 0.5843, 0.7877], ["N", 0.6481, 0.7818, 0.9103], ["N", 0.0063, 0.4983, 0.6936], ["N", 0.7432, 0.2239, 0.7881], ["O", 0.257, 0.1802, 0.7222], ["Ga", 0.1312, 0.6443, 0.5106], ["Ga", 0.7912, 0.5171, 0.4954], ["O", 0.6533, 0.4426, 0.4783], ["O", 0.1241, 0.6212, 0.4566], ["Ga", 0.9939, 0.8518, 0.5089], ["O", 0.9294, 0.2161, 0.9271], ["Ga", 0.2777, 0.302, 0.9339], ["O", 0.8844, 0.2598, 0.5329], ["O", 0.5727, 0.2582, 0.9417], ["O", 0.6873, 0.2102, 0.4824], ["N", 0.3676, 0.9068, 0.7361], ["O", 0.9268, 0.0596, 0.6141], ["Ga", 0.4109, 0.5161, 0.9384], ["Ga", 0.7359, 0.5685, 0.5996], ["Ga", 0.924, 0.9781, 0.6976], ["O", 0.2194, 0.3844, 0.6804], ["Ga", 0.9373, 0.5183, 0.9425], ["O", 0.4416, 0.6674, 0.9517], ["Ga", 0.8934, 0.5791, 0.7245], ["O", 0.8918, 0.9194, 0.75], ["Ga", 0.6485, 0.6287, 0.9293], ["Ga", 0.2917, 0.8311, 0.8466], ["O", 0.7321, 0.7153, 0.5805], ["Ga", 0.361, 0.6062, 0.5676], ["O", 0.7166, 0.662, 0.6515], ["Ga", 0.5925, 0.0047, 0.6163], ["O", 0.6253, 0.4691, 0.7766], ["O", 0.3029, 0.2426, 0.8036], ["Ga", 0.0032, 0.4689, 0.6396], ["O", 0.3793, 0.1801, 0.5746], ["Ga", 0.0157, 0.1803, 0.609], ["Ga", 0.4897, 0.7452, 0.5064], ["O", 0.4382, 0.8873, 0.9713], ["Ga", 0.1635, 0.4935, 0.8872], ["O", 0.5302, 0.0878, 0.8063], ["N", 0.4977, 0.0755, 0.4967], ["Ga", 0.3859, 0.8733, 0.5957], ["N", 0.5447, 0.0118, 0.8954], ["O", 0.077, 0.984, 0.7165], ["O", 0.698, 0.6592, 0.8351], ["O", 0.7641, 0.9142, 0.8539], ["Ga", 0.9827, 0.6628, 0.5901], ["Ga", 0.5109, 0.3723, 0.6938], ["O", 0.7269, 0.927, 0.6128], ["Ga", 0.5377, 0.9718, 0.7679], ["O", 0.4833, 0.9173, 0.6414], ["Ga", 0.0891, 0.7192, 0.8309], ["Ga", 0.7548, 0.8315, 0.7322], ["N", 0.2576, 0.5648, 0.9255], ["O", 0.2671, 0.1237, 0.4948], ["O", 0.0932, 0.2526, 0.4789]]}, "definitions": "The barrier for holes is the channel's valence edge less the insulator's, and that for electrons is the insulator's conduction edge less the channel's. By our own rule, the glass's valence edge passes over one filled level for every 20 anions, which in oxides usually puts it 0.2 to 0.7 eV under the highest, and with nitrogen can put it further. Its conduction edge passes over up to as many empty levels that are spread over fewer than ten atoms.", "run_times": ["r²SCAN and HSE06 on the channel's crystal in our DFT code (8 atoms): 28 s on 16 vCPUs (AMD EPYC).", "melt, quench and vibrations of the glass with PET-MAD, 6 runs (130 atoms): 6,587 to 6,992 s each on 4 vCPUs (AMD EPYC).", "r²SCAN relaxation of the glass in our DFT code, 6 runs (130 atoms): 190 to 612 s each on 16 vCPUs (AMD EPYC, Intel Xeon).", "levels of the glass in our DFT code, once with HSE06 and twice with dielectric-dependent PBE0, 6 runs (130 atoms): 542 to 1,882 s each on 16 vCPUs (AMD EPYC, Intel Xeon).", "melt and quench of the insulator on the channel with PET-MAD, 10 runs (276 atoms): 729 to 1,664 s each on 16 vCPUs (AMD EPYC, Intel Xeon).", "r²SCAN relaxation of the stack in our DFT code, 10 runs (276 atoms): 259 to 909 s each on 16 vCPUs (AMD EPYC, Intel Xeon)."]}